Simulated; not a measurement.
{"property": "formation energy and charge levels of a defect in a 2D semiconductor or insulator", "host": "monolayer MoS₂ (2H)", "formula": "MoS2", "defect": "vanadium (V) on a site of Mo beside a vacancy on a site of S", "symbol": "V_Mo–v_S", "series": ["Atoms on a site of Mo, beside a vacancy on a site of S, in monolayer MoS₂, with what is put in changing", "Monolayers with V on the site of a cation beside a vacancy on the site of an anion, with the host changing"], "method": "Plane-wave PAW DFT in our DFT code, on a free-standing monolayer that repeats only in its plane, with no symmetry and no vibrations. r²SCAN+rVV10 made 75 rough relaxations in a cell of 48 sites at one k-point, from different sites, remade bonds, random moves and net spins, and from the lowest neutral shapes among 120 relaxations in the learned potential PET-MAD and in another. r²SCAN+rVV10 relaxed the lowest few at each charge in the main cell of 108 sites at Γ, and HSE06, which has no dispersion here, relaxed the lowest few of those, and each charge's shape at the next. r²SCAN+rVV10 also tried HSE06's lowest. rev-vdW-DF2 relaxed only r²SCAN+rVV10's lowest, or failing that HSE06's. Each of these three functionals has its own lattice, which is held. Forces were brought under 0.025 eV/Å. The charges from −2 to +2 were tried. The screened hybrid is a single point on HSE06's structure. It is r²SCAN with a share of exact exchange that follows the sheet's calculated screening, from 6% at short range to 100% at long range. Spin–orbit coupling is only in the values that name it, which are single points with any moment along the normal. Each listed charge's lowest state in the main cell was tested by our DFT code's search for lower electronic states. A charged cell is corrected to a lone defect by our own form of the dielectric-slab correction (after Komsa and others, Phys. Rev. X 4, 031044), with r²SCAN+rVV10's static polarisabilities and the far atoms' potentials.", "lab_check_and_known_error": "This kind missed its lab check for levels, sites and ionisation energies, and passed it for the type of doping. The levels were measured by tunnelling in Mo and W dichalcogenides on substrates, while these sheets are free, and are themselves uncertain by 0.1 to 0.35 eV. With spin–orbit shifts added, HSE06's one-electron levels missed 21 measured depths by 0.30 eV on average (14% of the gap, against a mark of 10%), mostly by being shallower, and ordered 87% of clearly different pairs rightly. Its charge transition levels missed 12 by 0.29 eV (15%), the screened hybrid's by 0.27 (14%), and both ordered only 55% rightly. HSE06 had the measured type of doping in 24 of 26 cases, and the site, shape or spin in 10 of 14, some of them measured on thicker crystals, and two hosts' ionisation energies missed by 3% on average. Before doubtful measurements were set aside those were 25 of 29, 10 of 15 and, for three hosts, 6%. No formation energy was checked against a measurement. In r²SCAN+rVV10, and mostly in Mo and W dichalcogenides, a cell about twice as large moved formation energies and levels by 0.02 eV on average (under 1% of the mean energy or gap), though a shallow carrier's can move by 0.2. In that functional VASP repeated 49 formation energies to 0.02 eV on average (0.7% of their mean size), and 99 levels to under 0.01 eV (0.3% of the gap). In 59 cases from across this kind, a search with three times the starts found an HSE06 state that was over 0.1 eV lower (4% of a typical gap) at 10 of 195 charges, by up to 0.85 eV, though at none in a Mo or W dichalcogenide.", "definitions": "A defect counts as named while its guests stay near their sites and no other atom leaves its own by most of a bond. Other defects of the same atoms, such as swaps, weren't searched in full. Charge transition levels are thermodynamic, between the lowest shapes and spins found at each charge, and include the weakly screened energy of charging a sheet in vacuum. Of the band gaps, only the screened hybrid's and G₀W₀'s have that energy too, so a level just beyond another method's edge (a negative depth) can be inside a free sheet's gap. The screened hybrid's depths can be a few tenths of an eV too large, as its gap is mostly wider than G₀W₀'s and lacks spin–orbit coupling. A substrate or a dielectric would narrow the gap, and make donors and acceptors shallower. A carrier spreads over the cell if its mean weight on the outer half of the atoms is over 60% of that on all. A charge that is only such a carrier isn't counted, and a method that doesn't hold a charge has no value for its levels. A defect that is positive at mid-gap acts as a donor, and one that is negative as an acceptor, while a neutral one may still be a deep trap. There two charges are given where a level lies within 0.1 eV, and a neutral defect's spread carrier counts as given up. The screening length is 2π times the in-plane polarisability. One-electron levels are Kohn–Sham eigenvalues above that method's valence band, aligned by the far atoms with no charge correction. They're among the ten bands on either side of the last filled one, less those that spread over the cell. Without spin or spin–orbit coupling each holds two electrons. HSE06's solid reservoirs have r²SCAN+rVV10's cells, which are scaled to its own minimum unless they hold layers, chains or molecules. In a limit that is rich in one of the host's elements, the monolayer sets the other's, and no further compound is considered. A method in which the monolayer is unstable against its elements has no such limits. Heights count from the bent sheet, and nearest atoms are in Å from the defect's middle, with z along the normal. Moments are Hirshfeld's. A small v is a vacancy.", "notes": ["HSE06 suits metals poorly, so its formation energies that rest on metallic vanadium are less sure, though the levels don't rest on that. In HSE06, r²SCAN+rVV10 and rev-vdW-DF2 that metal has a cohesion of about 3.5, 4.9 and 5.6 eV an atom.", "V_Mo–v_S(+1) has opposed moments in HSE06, which favours them, so it may be a broken-symmetry stand-in for the true spin state. Its largest moment is 0.2 μB there, and 0.0 in r²SCAN+rVV10.", "V_Mo–v_S(-2) has opposed moments in HSE06, which favours them, so it may be a broken-symmetry stand-in for the true spin state. Its largest moment is 1.1 μB there, and 1.0 in r²SCAN+rVV10.", "In r²SCAN+rVV10 the level to the charge +2 lies well inside the valence band, and isn't listed."], "host_values": {"lattice_constants_Å": {"HSE06": [3.15], "r²SCAN+rVV10": [3.172], "rev-vdW-DF2": [3.17]}, "bonds_in_HSE06_Å": {"Mo–S": [2.39]}, "band_gap_eV": {"HSE06": 2.22, "screened hybrid": 2.75, "r²SCAN+rVV10": 1.77, "rev-vdW-DF2": 1.73, "r²SCAN+rVV10 with spin–orbit coupling": 1.73, "G₀W₀ from r²SCAN, on HSE06's structure": 2.49}, "valence_band_from_the_vacuum_eV": {"HSE06": -6.38, "screened hybrid": -6.66, "r²SCAN+rVV10": -6.16, "rev-vdW-DF2": -6.16, "r²SCAN+rVV10 with spin–orbit coupling": -6.12}, "static_screening_length_in_r²SCAN+rVV10_Å": 42.2, "formation_energy_eV_per_formula_unit": {"HSE06": -2.92, "r²SCAN+rVV10": -2.78, "rev-vdW-DF2": -2.68}}, "formation_energy_when_neutral_eV": {"from non-magnetic bcc V, bcc Mo and α-S": {"HSE06": 2.76, "r²SCAN+rVV10": 2.86, "rev-vdW-DF2": 2.9}, "on the two limits": "They are lower bounds, since a guest's own compounds with the host's elements may form first, which can raise them by several eV.", "Mo-rich, with V from non-magnetic bcc V": {"HSE06": 1.3, "r²SCAN+rVV10": 1.48, "rev-vdW-DF2": 1.56}, "S-rich, with V from non-magnetic bcc V": {"HSE06": -0.16, "r²SCAN+rVV10": 0.09, "rev-vdW-DF2": 0.22}}, "energy_to_part_it_into_its_two_neutral_defects_eV": {"HSE06": 0.43, "r²SCAN+rVV10": 0.31, "rev-vdW-DF2": 0.25}, "charge_with_the_Fermi_level_at_mid_gap": {"HSE06": "0 or -1", "screened hybrid": "0 or -1", "r²SCAN+rVV10": "0 or -1", "rev-vdW-DF2": "-1"}, "charges_stable_within_the_gap": {"HSE06": [0, -1], "screened hybrid": [1, 0, -1]}, "charge_transition_levels": [{"transition": "(+1/0)", "from_the_vacuum_eV": {"HSE06": -6.43, "screened hybrid": -6.45, "r²SCAN+rVV10": -6.36, "rev-vdW-DF2": -6.39, "r²SCAN+rVV10 with spin–orbit coupling": -6.35}, "above_the_valence_band_eV": {"HSE06": -0.06, "screened hybrid": 0.21, "r²SCAN+rVV10": -0.2, "rev-vdW-DF2": -0.23, "r²SCAN+rVV10 with spin–orbit coupling": -0.23}, "below_the_conduction_band_eV": {"HSE06": 2.28, "screened hybrid": 2.54, "r²SCAN+rVV10": 1.96, "rev-vdW-DF2": 1.96, "r²SCAN+rVV10 with spin–orbit coupling": 1.96}}, {"transition": "(0/-1)", "from_the_vacuum_eV": {"HSE06": -5.34, "screened hybrid": -5.38, "r²SCAN+rVV10": -5.35, "rev-vdW-DF2": -5.47, "r²SCAN+rVV10 with spin–orbit coupling": -5.35}, "above_the_valence_band_eV": {"HSE06": 1.04, "screened hybrid": 1.28, "r²SCAN+rVV10": 0.81, "rev-vdW-DF2": 0.69, "r²SCAN+rVV10 with spin–orbit coupling": 0.77}, "below_the_conduction_band_eV": {"HSE06": 1.19, "screened hybrid": 1.47, "r²SCAN+rVV10": 0.96, "rev-vdW-DF2": 1.04, "r²SCAN+rVV10 with spin–orbit coupling": 0.96}}, {"transition": "(-1/-2)", "from_the_vacuum_eV": {"HSE06": -3.85, "screened hybrid": -3.71, "r²SCAN+rVV10": -3.68, "rev-vdW-DF2": -3.57, "r²SCAN+rVV10 with spin–orbit coupling": -3.68}, "above_the_valence_band_eV": {"HSE06": 2.53, "screened hybrid": 2.95, "r²SCAN+rVV10": 2.48, "rev-vdW-DF2": 2.59, "r²SCAN+rVV10 with spin–orbit coupling": 2.44}, "below_the_conduction_band_eV": {"HSE06": -0.3, "screened hybrid": -0.2, "r²SCAN+rVV10": -0.71, "rev-vdW-DF2": -0.86, "r²SCAN+rVV10 with spin–orbit coupling": -0.72}}], "agreement_of_the_methods": "HSE06, r²SCAN+rVV10 and rev-vdW-DF2 agree on the sign of the formation energy from the elements, and span 0.14 eV, or 5% of the largest. HSE06, screened hybrid, r²SCAN+rVV10 and rev-vdW-DF2 agree on its charge at mid-gap, though a level lies close to there. From the vacuum, the 4 functionals' (+1/0) levels span 0.09 eV, or 4% of HSE06's gap. From the vacuum, the 4 functionals' (0/-1) levels span 0.13 eV, or 6% of HSE06's gap. From the vacuum, the 4 functionals' (-1/-2) levels span 0.28 eV, or 13% of HSE06's gap.", "states": [{"charge": 1, "method": "HSE06", "net_spin_μB": 0, "structure": "One V lies 0.13 Å along the normal and 0.22 Å sideways from a site of Mo, with 5 S at 2.21, 2.28 (×2) and 2.30 (×2) Å and 6 Mo at 2.98 (×2), 3.13 (×2) and 3.44 (×2) Å. A site of S is empty, and around it Mo–Mo is 3.34 Å, against 3.15 Å in the perfect sheet. The two sites are 2.39 Å apart.", "largest_moments_μB": ["V 0.22", "Mo -0.08", "Mo -0.08"], "Bader_charges_e": ["V +1.44"], "one_electron_levels_in_the_gap_eV": {"HSE06": ["0.92: up, empty, 46% on Mo, 39% on S, 15% on V", "1.47: up, empty, 63% on Mo, 30% on S, 8% on V", "1.60: up, empty, 49% on V, 27% on Mo, 24% on S", "2.10 (×2): up, empty, 57% on Mo, 24% on S, 18% on V", "0.93: down, empty, 46% on Mo, 40% on S, 14% on V", "1.40: down, empty, 64% on Mo, 29% on S, 7% on V", "1.72: down, empty, 48% on V, 27% on Mo, 25% on S"], "r²SCAN+rVV10 with spin–orbit coupling": ["0.47 (×2): empty", "0.90 (×2): empty", "0.95 (×2): empty", "1.60 (×4): empty"]}, "charge_correction_eV": 0.77, "nearest_atoms": ["V 0.00 -1.02 -0.16", "S 0.00 0.93 -1.19", "S 1.51 -1.67 1.45", "S -1.51 -1.67 1.45", "S 1.57 -1.77 -1.63", "S -1.57 -1.77 -1.63", "Mo -1.67 1.99 -0.06", "Mo 1.67 1.99 -0.06", "Mo 1.59 -3.54 -0.04", "Mo -1.59 -3.54 -0.04", "Mo 3.12 -0.76 -0.07", "Mo -3.12 -0.76 -0.07", "S -1.57 3.73 1.53", "S 1.57 3.73 1.53", "S 3.13 1.03 1.52", "S -3.13 1.03 1.52"], "next_states_found": [{"higher_by_eV": {"HSE06": 0.05}, "net_spin_μB": 2, "structure": "One V lies 0.09 Å along the normal from a site of Mo, with 5 S at 2.27 and 2.33 (×4) Å and 6 Mo at 3.13 (×4) and 3.20 (×2) Å. A site of S is empty, and around it Mo–Mo is 3.19 Å, against 3.15 Å in the perfect sheet. The two sites are 2.39 Å apart."}, {"higher_by_eV": {"HSE06": 0.3}, "net_spin_μB": 4, "structure": "One V lies 0.19 Å along the normal and 0.17 Å sideways from a site of Mo, with 5 S at 2.31 (×3) and 2.35 (×2) Å and 6 Mo at 3.01 (×2), 3.18 (×2) and 3.38 (×2) Å. A site of S is empty, and around it Mo–Mo is 3.15 Å, against 3.15 Å in the perfect sheet. The two sites are 2.39 Å apart."}]}, {"charge": 0, "method": "HSE06", "net_spin_μB": 1, "structure": "One V lies 0.10 Å along the normal and 0.09 Å sideways from a site of Mo, with 5 S at 2.28 and 2.30 (×4) Å and 6 Mo at 3.07 (×2), 3.12 (×2) and 3.24 (×2) Å. A site of S is empty, and around it Mo–Mo is 3.17 Å, against 3.15 Å in the perfect sheet. The two sites are 2.39 Å apart.", "largest_moments_μB": ["V 0.54", "Mo 0.25", "Mo 0.25", "S 0.09"], "Bader_charges_e": ["V +1.41"], "one_electron_levels_in_the_gap_eV": {"HSE06": ["1.55: up, empty, 65% on Mo, 29% on S, 7% on V", "1.80: up, empty, 46% on V, 29% on Mo, 25% on S", "0.06: down, filled, 54% on Mo, 38% on S, 8% on V", "1.12: down, empty, 53% on Mo, 32% on S, 15% on V", "1.96: down, empty, 67% on Mo, 26% on S, 7% on V", "2.11: down, empty, 41% on Mo, 35% on V, 25% on S"], "r²SCAN+rVV10 with spin–orbit coupling": ["0.07: filled", "0.56: empty", "1.09: empty", "1.16: empty", "1.36: empty", "1.41: empty"]}, "nearest_atoms": ["V 0.00 -0.95 -0.14", "S 1.50 -1.70 1.45", "S -1.50 -1.70 1.45", "S 0.00 0.88 -1.49", "S 1.54 -1.80 -1.62", "S -1.54 -1.80 -1.62", "Mo -1.58 1.87 -0.08", "Mo 1.58 1.87 -0.08", "Mo 1.58 -3.59 -0.03", "Mo -1.57 -3.59 -0.03", "S -1.55 3.63 1.51", "S 1.55 3.63 1.51", "S -3.09 0.95 1.50", "S 3.09 0.95 1.50", "Mo 3.12 -0.83 -0.06", "Mo -3.12 -0.83 -0.06"], "next_states_found": [{"higher_by_eV": {"HSE06": 0.37}, "net_spin_μB": 3, "structure": "One V lies 0.15 Å along the normal and 0.16 Å sideways from a site of Mo, with 5 S at 2.28, 2.31 (×2), 2.35 and 2.38 Å and 6 Mo at 3.01, 3.07, 3.09, 3.23, 3.27 and 3.39 Å. A site of S is empty, and around it Mo–Mo is 3.17 Å, against 3.15 Å in the perfect sheet. The two sites are 2.39 Å apart."}]}, {"charge": -1, "method": "HSE06", "net_spin_μB": 0, "structure": "One V lies 0.08 Å along the normal from a site of Mo, with 5 S at 2.29 and 2.31 (×4) Å and 6 Mo at 3.08 (×2), 3.12 (×2) and 3.15 (×2) Å. A site of S is empty, and around it Mo–Mo is 3.02 Å, against 3.15 Å in the perfect sheet. The two sites are 2.39 Å apart.", "Bader_charges_e": ["V +1.39"], "one_electron_levels_in_the_gap_eV": {"HSE06": ["0.10: filled, 52% on Mo, 33% on S, 15% on V", "0.30: filled, 56% on Mo, 31% on S, 13% on V", "2.10: empty, 67% on Mo, 26% on S, 8% on V"], "r²SCAN+rVV10 with spin–orbit coupling": ["0.16 (×2): filled", "0.27 (×2): filled", "1.56 (×2): empty", "1.61 (×2): empty"]}, "charge_correction_eV": 0.77, "nearest_atoms": ["V 0.00 -0.90 -0.14", "S -1.48 -1.72 1.44", "S 1.48 -1.72 1.44", "S 0.00 0.84 -1.63", "S 1.53 -1.82 -1.61", "S -1.53 -1.82 -1.61", "Mo -1.51 1.78 -0.10", "Mo 1.51 1.78 -0.10", "S 3.05 0.90 1.49", "S -3.05 0.90 1.49", "S -1.52 3.55 1.49", "S 1.52 3.55 1.49", "Mo 3.12 -0.89 -0.07", "Mo -3.12 -0.89 -0.07", "Mo -1.56 -3.63 -0.03", "Mo 1.56 -3.63 -0.03"], "next_states_found": [{"higher_by_eV": {"HSE06": 0.35}, "net_spin_μB": 2, "structure": "One V lies 0.15 Å along the normal and 0.14 Å sideways from a site of Mo, with 5 S at 2.31 (×3) and 2.33 (×2) Å and 6 Mo at 3.04 (×2), 3.15 (×2) and 3.30 (×2) Å. A site of S is empty, and around it Mo–Mo is 3.14 Å, against 3.15 Å in the perfect sheet. The two sites are 2.39 Å apart."}]}, {"charge": -2, "method": "HSE06", "net_spin_μB": 1, "structure": "One V lies 0.13 Å along the normal and 0.06 Å sideways from a site of Mo, with 5 S at 2.31 (×2) and 2.33 (×3) Å and 6 Mo at 3.11 (×3), 3.17 (×2) and 3.21 Å. A site of S is empty, and around it Mo–Mo is 3.06 Å, against 3.15 Å in the perfect sheet. The two sites are 2.39 Å apart.", "largest_moments_μB": ["V 1.15", "Mo 0.51", "Mo -0.45", "Mo -0.14"], "Bader_charges_e": ["V +1.39"], "one_electron_levels_in_the_gap_eV": {"HSE06": ["0.09: up, filled, 58% on Mo, 31% on S, 11% on V", "0.20: up, filled, 59% on Mo, 29% on S, 12% on V", "0.35: up, filled, 54% on Mo, 30% on S, 16% on V", "0.43: up, filled, 39% on Mo, 34% on S, 27% on V", "0.84: up, filled, 49% on Mo, 27% on S, 24% on V", "0.19: down, filled, 69% on Mo, 27% on S", "0.38: down, filled, 59% on Mo, 33% on S, 8% on V", "0.53: down, filled, 59% on Mo, 32% on S, 9% on V", "0.71: down, filled, 52% on Mo, 34% on S, 14% on V"], "r²SCAN+rVV10 with spin–orbit coupling": ["0.11: filled", "0.16: filled", "0.30 (×2): filled", "0.37: filled", "0.49 (×2): filled", "0.69: filled", "1.23: filled"]}, "charge_correction_eV": 3.07, "nearest_atoms": ["V -0.01 -0.94 -0.19", "S 1.50 -1.71 1.42", "S -1.49 -1.72 1.44", "S -1.58 -1.82 -1.65", "S 0.02 0.88 -1.63", "S 1.60 -1.81 -1.64", "Mo -1.51 1.84 -0.11", "Mo 1.55 1.87 -0.13", "S -3.03 0.93 1.48", "S 3.06 0.95 1.47", "S -1.50 3.60 1.49", "S 1.53 3.61 1.49", "Mo -1.57 -3.61 -0.05", "Mo -3.12 -0.86 -0.06", "Mo 1.59 -3.60 -0.05", "Mo 3.15 -0.86 -0.06"], "next_states_found": [{"higher_by_eV": {"HSE06": 0.23}, "net_spin_μB": 3, "structure": "One V lies 0.13 Å along the normal and 0.11 Å sideways from a site of Mo, with 5 S at 2.30, 2.32 (×2) and 2.34 (×2) Å and 6 Mo at 3.06 (×2), 3.16 (×2) and 3.30 (×2) Å. A site of S is empty, and around it Mo–Mo is 3.29 Å, against 3.15 Å in the perfect sheet. The two sites are 2.39 Å apart."}]}], "run_times": ["r²SCAN+rVV10 single point in our DFT code (48 atoms): 16 s on 4 vCPUs (AMD EPYC).", "r²SCAN+rVV10 rough relaxations of the search, up to eight in turn, in our DFT code, 18 runs (47 atoms): 45 to 3,886 s each on 4 vCPUs (AMD EPYC, Intel Xeon).", "relaxations with a learned potential, and not DFT (47 atoms): 6 s on one shared H100.", "relaxations with the learned potential PET-MAD, and not DFT (47 atoms): 89 s on 16 vCPUs (Intel Xeon).", "r²SCAN+rVV10 single point in our DFT code, 6 runs (107 to 108 atoms): 25 to 164 s each on 16 vCPUs (AMD EPYC, Intel Xeon).", "r²SCAN+rVV10 relaxation in our DFT code, 11 runs (107 atoms): 54 to 203 s each on 16 vCPUs (AMD EPYC, Intel Xeon).", "HSE06 single point in our DFT code (108 atoms): 13 s on one H200.", "HSE06 relaxation in our DFT code, 9 runs (107 atoms): 10 to 33 s each on one H200.", "HSE06 relaxation in our DFT code, 3 runs (107 atoms): 467 to 794 s each on 16 vCPUs (AMD EPYC, Intel Xeon).", "HSE06 search for a lower electronic state in our DFT code, 3 runs (107 atoms): 46 to 101 s each on one H200.", "r²SCAN+rVV10 search for a lower electronic state in our DFT code, 4 runs (107 atoms): 190 to 414 s each on 16 vCPUs (AMD EPYC).", "screened hybrid single point in our DFT code (108 atoms): 22 s on one H200.", "screened hybrid single point with a search for a lower electronic state in our DFT code, 3 runs (107 atoms): 77 to 93 s each on one H100.", "rev-vdW-DF2 single point in our DFT code (108 atoms): 21 s on 16 vCPUs (AMD EPYC).", "rev-vdW-DF2 relaxation with a search for a lower electronic state in our DFT code, 4 runs (107 atoms): 71 to 227 s each on 16 vCPUs (AMD EPYC, Intel Xeon).", "r²SCAN+rVV10 spin–orbit single point in our DFT code (108 atoms): 10 s on one H200.", "r²SCAN+rVV10 spin–orbit single point with a search for a lower electronic state in our DFT code, 2 runs (107 atoms): 17 to 32 s each on one H100.", "r²SCAN+rVV10 spin–orbit single point with a search for a lower electronic state in our DFT code, 2 runs (107 atoms): 21 to 28 s each on one H200.", "screened hybrid single point with a search for a lower electronic state in our DFT code (107 atoms): 36 s on one H200.", "HSE06 search for a lower electronic state in our DFT code (107 atoms): 823 s on 32 vCPUs (Intel Xeon)."]}